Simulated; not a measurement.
{"formula": "NiWO4", "space_group": "P2/c", "property": "core-level shift in X-ray photoemission", "of": {"line": "Ni 2p", "reference": "NiAl, in space group 221"}, "method": {"name": "r²SCAN without a U or spin–orbit coupling, with a core electron taken out of one atom in a supercell of 96 atoms, and the valence electrons relaxed (ΔSCF). Our own script subtracts the reference crystal's result", "program": "VASP 6.6.1, with our DFT code and pydefect 0.10.1 for a charged supercell's images", "known_error": "Our only tests on magnets were ten lines of Fe, Co, Ni, NiO, Co₃Sn₂S₂, CuBi₂O₄ and VN (to which r²SCAN gives moments), of which divalent Cu's lay 1.5 eV below the measured one, and the others from 0.7 below to 0.4 above, while in ionic oxides without moments most lines were about 1 eV too high."}, "notes": ["The hole leaves the supercell charged. The screening part includes a correction of +0.38 eV for its periodic images, with the electrons' permittivity of 5.2 to 5.8 that our DFT code gives in PBEsol+U.", "Counted from the valence band's top, as the known error's measurements of such crystals are too, a shift tells as much of that top as of the atom's charge. Counted from the Fermi level, as most spectra are, the line would lie higher by up to that top's real distance from the conduction band. The top is r²SCAN's, whose error differs between kinds of state, so a small shift between two crystals with unlike tops may be the functional's.", "A positive shift is a higher binding energy than the reference's. The initial-state part is from the level's depth in the ground state, and the screening part is positive where the hole is screened less well than in the reference. Satellites, vibrations and surfaces are left out.", "The level's depth is from the crystal's own cell, and the screening part from two runs of the supercell with the same settings, with the hole and without. There the hole's atom is a species of its own, and the others may have softer PAW files.", "The reference was calculated at its measured structure.", "The remaining notes are on the crystal's structure and ground state.", "In our tests on oxides of divalent Mn or Ni, the gap in r²SCAN with a U was mostly too narrow, by up to 1.8 eV.", "r²SCAN+U can choose the wrong magnetic order, or give one to a crystal that really has none."], "caution": "Some of these results are doubtful; see the notes after them.", "values": {"binding_energy_shift_eV": null, "counted_from": "the valence band's top", "reference_counted_from": "the Fermi level"}, "structure": {"cell": {"a": 4.611, "b": 5.674, "c": 4.918, "beta": 89.97}, "sites": [["Ni", "2e", 0, 0.158, 0.25], ["W", "2f", 0.5, 0.6799, 0.25], ["O", "4g", 0.2421, 0.1227, 0.5967], ["O", "4g", 0.2809, 0.392, 0.068]], "relaxed_in": "r²SCAN+U (U = 2.4 eV on Ni and 3 eV on W)", "starting_structure": "a measured one from the Crystallography Open Database"}, "ground_state": {"method": "r²SCAN+U", "program": "our DFT code", "energy_above_hull_meV_per_atom": 0, "magnetic_order": "antiferromagnetic"}, "notes_on_the_results": {"notes": ["Without any hole, VASP's electrons ended with other moments or a much narrower gap, and so not in the crystal's own state. These numbers are that other state's, and aren't counted as this crystal's values.", "These are the figures that aren't counted. Ni: 853.30 eV, which is 0.50 higher than in NiAl: −0.78 from the level's depth in the ground state, and +1.27 from the screening of the hole.", "The spins were started in the crystal's antiferromagnetic order, but without its U. The reference, NiAl, is calculated with no moments allowed, so any shift includes what the moments themselves do. The calculated moment on Ni, if it is real, would split the line into a multiplet. That is left out, since the level is averaged over both spins, so a spectrum's tallest peak may lie elsewhere."]}, "run_times": {"this_property": ["Our DFT code, PBEsol+U DFPT permittivity and Born charges with their ground state (24 atoms, 72 k-points, spin-polarised): 6.8 min on 16 vCPUs (AMD EPYC).", "pydefect, image-charge correction: 1 s on 4 vCPUs (AMD EPYC).", "Its runs, timed or not, include those on its reference."]}}